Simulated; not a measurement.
{"formula": "C3H9N9O2", "space_group": "P2_1", "property": "orbital make-up of the electronic states", "method": {"name": "r²SCAN+rVV10, with Löwdin's projections of the states", "program": "our DFT code", "known_error": "In our tests on 61 crystals, our DFT code and VASP agreed within 0.05 eV on a centre and 1 point on a share nine times in ten, but another choice of orbitals often changes a share by 10 to 60% of itself, and typically moves a centre by 0.1 eV, or by 0.3 for an early metal's d and 0.7 for a metal's p."}, "notes": ["Our DFT code projects the states on free atoms' orbitals, made orthogonal by Löwdin's method, and our own script averages over energy, so counts and shares are approximate.", "A shell's centre is the mean energy of the middle 80% of its filled states, over all its element's atoms, and its marks are the means around their 10% and 90% points. Its count includes its share of the bonds, so a formally empty shell has one too.", "Energies are from the valence-band top, and states are counted down to −12 eV. A shell may have gaps between its marks, so its centre is a mean and needn't be a level. Weight in a distant band can pull a mark far out, and the centre too.", "The shares of the highest filled and the lowest empty state are means over any states that are degenerate with them. Those within 0.3 eV can differ, since a flatter band nearby can outweigh that state.", "The rest of the states lies in shells that aren't named, such as most elements' outer s, or in no orbital, as between the atoms.", "The remaining notes are on the crystal's structure and ground state.", "In a crystal of molecules, the gap in r²SCAN+rVV10 was typically 35 to 45% narrower than by G₀W₀ in our tests."], "caution": "Some of these results are doubtful; see the notes after them.", "values": {"filled_shells": {"C 2p": {"electrons_per_atom": 2.3, "centre_eV": -5.79, "lower_mark_eV": -9.6, "upper_mark_eV": -2.7}, "H 1s": {"electrons_per_atom": 0.5, "centre_eV": -6.94, "lower_mark_eV": -10.3, "upper_mark_eV": -4.0}, "O 2p": {"electrons_per_atom": 4.5, "centre_eV": -3.11, "lower_mark_eV": -8.2, "upper_mark_eV": -0.5}, "N 2p": {"electrons_per_atom": 3.3, "centre_eV": -4.79, "lower_mark_eV": -9.5, "upper_mark_eV": -0.8}}, "shares_within_0.3_eV_of_the_valence_band_top_percent": {"N 2p": 68, "O 2p": 22, "C 2p": 7, "H 1s": 2, "the rest": 1}, "shares_within_0.3_eV_of_the_conduction_band_bottom_percent": {"N 2p": 59, "O 2p": 31, "C 2p": 5, "H 1s": 1, "the rest": 4}, "shares_of_the_highest_filled_state_percent": {"N 2p": 68, "O 2p": 22, "C 2p": 7, "H 1s": 1, "the rest": 1}, "shares_of_the_lowest_empty_state_percent": {"N 2p": 57, "O 2p": 29, "C 2p": 6, "H 1s": 2, "the rest": 5}}, "structure": {"cell": {"a": 3.529, "b": 8.186, "c": 13.68, "beta": 93.52}, "sites": [["C", "2a", 0.0108, 0, 0.3151], ["C", "2a", 0.4025, 0.6605, 0.1181], ["C", "2a", 0.3814, 0.9501, 0.5549], ["H", "2a", 0.1103, 0.4544, 0.08], ["H", "2a", 0.1343, 0.6047, 0.9876], ["H", "2a", 0.1619, 0.9647, 0.6069], ["H", "2a", 0.3918, 0.5, 0.2295], ["H", "2a", 0.3643, 0.3904, 0.864], ["H", "2a", 0.3687, 0.188, 0.7427], ["H", "2a", 0.466, 0.3365, 0.4294], ["H", "2a", 0.4584, 0.8408, 0.0182], ["H", "2a", 0.5694, 0.0555, 0.5581], ["O", "2a", 0.0937, 0.7568, 0.8837], ["O", "2a", 0.1769, 0.3017, 0.2618], ["N", "2a", -0.0017, 0.7083, 0.7971], ["N", "2a", 0.0408, 0.8081, 0.4218], ["N", "2a", 0.0875, 0.3425, 0.6676], ["N", "2a", 0.0941, 0.5594, 0.7762], ["N", "2a", 0.1988, 0.0659, 0.3936], ["N", "2a", 0.2071, 0.9416, 0.4562], ["N", "2a", 0.2292, 0.558, 0.0537], ["N", "2a", 0.4863, 0.6115, 0.209], ["N", "2a", 0.4953, 0.8102, 0.0895]], "relaxed_in": "r²SCAN+rVV10", "starting_structure": "a measured one from the Crystallography Open Database"}, "ground_state": {"method": "r²SCAN+rVV10", "program": "our DFT code", "energy_above_hull_meV_per_atom": 296, "magnetic_order": "none"}, "notes_on_the_results": {"notes": ["What a shell has below the lowest energy that is counted, as in the 2s bands of N, O and F, is left out, so its count can be short. That limit may run through a band here, so the marks and centres of H 1s may depend on it."]}, "run_times": {"this_property": ["Our DFT code, r²SCAN+rVV10 single point with density of states (46 atoms, 63 k-points, 448-point k-mesh for the density of states): 83 s on 16 vCPUs (AMD EPYC)."]}}